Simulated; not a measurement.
{"material": "amorphous SiO₂/largely crystalline HfO₂ with an oxide layer of 75% Dy and 25% Nb", "family": "dipole layers between amorphous silica and largely crystalline hafnia", "design": {"dopant": "Dy", "codopant": "Nb", "share": 25}, "added_cations_1e14_per_cm2": {"Dy": 5.44, "Nb": 1.81}, "method": "Learned potentials made this structure. NEP89 quenched the two films, and PET-MAD relaxed them, and then, with every mass set to 25 u, melted the middle of the stack at 5000 K, held it at 3200 K for 4.5 ps, cooled it to 1400 K in 9 ps and then to 100 K, and relaxed it. r²SCAN in our DFT code at 500 eV (PAW, Γ point, dipole correction) then relaxed it for up to 12 steps, towards 0.12 eV/Å. Atoms tagged 0 stayed where the potentials put them, and those tagged 2 moved as one body. The undoped stacks' and crystalline oxides' values were calculated beforehand in our DFT code, with the same PAW files. A threshold shift is the vacuum step of a blank, which is the same stack with a layer of HfO₂, less this stack's. The learned potential is poor for open 4f shells, so it melted Y in place of Dy, and only the DFT relaxation tells the two apart. There Dy is trivalent, with its 4f electrons held in the core, so their levels are left out of the gap.", "check_against_measurements": "This method missed its check: for six elements, differences between mean shifts were 0.32 V off, where 0.25 was allowed and predicting no change gives 0.44. That supports a large change's direction, and not its size. The other quantities are unchecked. Measured with Dy alone, in other stacks: about −0.25 V from a 1 nm cap, of which an unknown share reached the interface (Van Elshocht et al., Journal of Vacuum Science and Technology B 27, 209, 2009). No measured shift was compared for Nb.", "limits": "There is no silicon channel, gate metal or fixed charge, and the layer was put at the interface by hand. The potentials have no explicit long-range electrostatics. PET-MAD's energies favour large dipoles more than r²SCAN's do, so it probably exaggerates differences between layers. The slab's free faces can set its gap. The melt's height is fixed by an assumed volume for each oxide, which the added thickness mostly repeats.", "note": "This is one small glass. Its step scatters from glass to glass by 0.6 to 1.2 V, depending on the layer, so only the mean of many is a prediction. A state's shares are as our DFT code divides it among the atoms, and another division would give other shares.", "caution": "Some of these results are doubtful; see the notes after them.", "zero_of_the_shifts": "The blank only adds HfO₂ to HfO₂, which should shift nothing, yet its vacuum step lies 0.26 ± 0.05 V from that of the stack with no layer, for an unknown cause. So the zero of these shifts is unsure by about that much, and those from the blank were mostly more negative than the measured ones.", "threshold_shift_of_all_cells_V": {"mean": -0.32, "standard_error": 0.066, "cells": 128, "mean_from_the_stack_with_no_layer": -0.056}, "r2SCAN": {"vacuum_step_hafnia_less_silica_eV": -1.041, "slab_gap_eV": 3.789, "highest_filled_state_shares": {"O": 0.94, "Si": 0.0, "Hf": 0.03, "Dy": 0.03, "Nb": 0.0}, "lowest_empty_state_shares": {"O": 0.34, "Si": 0.02, "Hf": 0.02, "Dy": 0.02, "Nb": 0.6}, "threshold_shift_V": -0.544, "largest_force_left_eV_per_angstrom": 0.164, "dopants": {"Dy": {"effective_coordination_number": 5.59, "oxygen_bond_angstrom": 2.266, "share_of_its_oxygens_on_Si": 0.23, "share_of_its_oxygens_on_Hf": 0.73}, "Nb": {"effective_coordination_number": 4.33, "oxygen_bond_angstrom": 1.902, "share_of_its_oxygens_on_Si": 0.4, "share_of_its_oxygens_on_Hf": 0.4}}, "Si_O_Si_bridges": 43, "oxygens_on_one_Si": 10, "O_O_bonds": 0}, "structure_from_the_learned_potentials": {"cell_angstrom": [10.5, 10.5, 29.0], "elements": "O O Si O O O O Si O O O Si O O O Si O Si Si O O O O O O O Si O Si Si O O O Si O O Si O Si O Si O O O O Si O O Si O Si O O O O Si O O Si O O Si Si O O Si Si O Si Si O O O Hf O Hf O Hf Hf Hf Hf Hf O O O O O Hf O O O O O O O Hf O Hf O Hf O Hf O O Hf O Hf O Hf O O O Hf O O O O Hf O O O O O Hf O Hf Hf O O O Hf O Hf O O O O Hf O Hf O O O O Dy O O O O O Dy O Dy O O O Nb Dy O O Dy O O Nb Dy O", "tags": "0111011001111001111101001101100101010000011001100000110001111011000011011112221212222212111212112221222111221211112221221212112112111111222221211111111111111111111111", "positions_angstrom": [[8.967, 6.445, 8.202], [7.12, 0.103, 9.592], [2.061, 3.29, 11.794], [4.859, 6.842, 9.772], [9.405, 0.626, 8.088], [5.486, 8.241, 14.587], [9.139, 4.398, 10.19], [9.169, 3.607, 6.334], [5.308, 5.463, 5.375], [5.575, 3.474, 13.156], [5.915, 8.336, 11.65], [7.51, 8.139, 11.776], [2.095, 0.399, 14.066], [7.286, 8.563, 7.966], [1.901, 3.538, 7.615], [1.133, 0.655, 12.817], [9.231, 1.452, 10.338], [2.066, 4.334, 8.986], [8.762, 0.151, 9.466], [2.739, 9.329, 9.587], [4.008, 9.13, 7.455], [3.652, 4.698, 9.163], [6.119, 5.39, 7.807], [0.86, 5.498, 8.876], [3.454, 8.159, 11.834], [6.299, 5.675, 14.469], [3.455, 10.267, 8.451], [7.555, 7.53, 16.042], [2.118, 8.799, 10.99], [6.698, 5.622, 6.256], [3.082, 10.198, 5.293], [5.489, 1.255, 11.443], [2.336, 0.606, 7.627], [4.876, 2.054, 12.723], [7.866, 4.524, 5.908], [3.396, 2.507, 12.215], [9.377, 0.523, 6.462], [7.292, 7.122, 5.9], [1.704, 3.716, 6.013], [3.676, 7.601, 5.16], [1.979, 0.696, 6.032], [1.729, 10.234, 11.661], [10.191, 8.026, 14.204], [3.804, 6.419, 7.339], [4.608, 0.813, 8.973], [5.117, 4.985, 13.594], [8.864, 2.391, 14.936], [8.884, 2.026, 6.009], [8.414, 7.812, 8.877], [9.402, 3.874, 7.919], [4.685, 5.792, 8.53], [0.396, 0.261, 5.884], [1.797, 3.321, 10.202], [1.782, 4.7, 12.44], [2.661, 4.949, 5.45], [9.754, 5.168, 8.824], [0.123, 4.007, 5.651], [0.896, 2.224, 12.331], [6.722, 7.231, 14.683], [4.885, 5.923, 12.254], [7.906, 7.313, 10.412], [7.172, 8.71, 6.332], [8.444, 2.897, 10.574], [6.932, 2.638, 9.858], [8.358, 9.813, 5.963], [4.127, 9.036, 5.838], [3.829, 6.07, 5.757], [2.122, 2.226, 5.456], [4.758, 7.25, 11.34], [5.989, 1.23, 9.91], [5.762, 9.239, 5.666], [9.317, 9.088, 9.405], [2.164, 4.656, 17.819], [7.078, 3.17, 18.584], [5.541, 4.514, 18.154], [3.772, 9.496, 22.306], [0.27, 5.615, 23.786], [2.019, 1.66, 23.409], [7.32, 8.219, 17.934], [7.267, 4.252, 22.316], [5.437, 6.023, 19.613], [2.02, 6.912, 23.414], [9.01, 5.663, 21.834], [7.272, 8.06, 23.84], [9.008, 0.412, 21.822], [0.27, 8.058, 23.836], [3.813, 7.059, 20.11], [0.27, 4.249, 22.311], [7.287, 9.564, 20.188], [10.086, 0.421, 13.214], [7.192, 4.527, 20.209], [5.523, 8.382, 22.025], [7.363, 1.965, 16.986], [2.019, 5.662, 21.83], [9.328, 7.156, 18.178], [2.243, 4.458, 15.59], [7.267, 2.807, 23.838], [7.269, 9.498, 22.306], [9.016, 3.136, 22.022], [8.895, 5.77, 19.58], [9.019, 8.382, 22.022], [0.269, 9.497, 22.307], [7.264, 0.365, 23.78], [5.272, 7.385, 17.941], [9.048, 0.892, 16.386], [8.87, 4.169, 18.323], [9.015, 1.662, 23.408], [5.518, 3.136, 22.024], [1.826, 0.31, 19.688], [5.521, 5.664, 21.832], [7.48, 1.604, 19.773], [2.391, 2.095, 18.964], [2.236, 5.995, 19.635], [5.215, 1.936, 18.609], [3.771, 0.362, 23.779], [2.021, 3.133, 22.019], [0.27, 2.806, 23.831], [9.05, 0.206, 19.762], [5.517, 0.413, 21.82], [3.77, 8.057, 23.836], [0.33, 5.03, 20.058], [2.02, 8.383, 22.022], [7.217, 6.988, 19.576], [5.521, 6.911, 23.418], [2.002, 7.376, 18.209], [3.804, 3.334, 18.279], [5.518, 1.658, 23.409], [8.392, 9.464, 12.045], [3.697, 4.496, 20.062], [0.262, 0.365, 23.779], [5.703, 0.284, 19.653], [0.234, 9.562, 20.211], [3.582, 8.62, 17.502], [8.66, 9.98, 17.897], [3.777, 4.958, 14.478], [3.796, 10.036, 20.018], [7.266, 5.616, 23.796], [9.018, 6.913, 23.418], [3.766, 2.805, 23.838], [3.77, 4.249, 22.313], [2.017, 0.41, 21.826], [1.074, 6.014, 15.327], [3.77, 5.615, 23.788], [10.323, 9.989, 15.669], [0.415, 3.273, 18.619], [2.7, 8.172, 15.781], [8.512, 2.932, 12.19], [7.75, 10.288, 15.034], [1.008, 7.707, 11.28], [3.397, 2.778, 16.384], [1.956, 1.01, 16.162], [3.93, 10.297, 16.206], [3.743, 9.321, 14.168], [7.731, 7.548, 13.347], [9.574, 4.938, 13.644], [5.936, 9.847, 17.856], [9.804, 3.164, 13.628], [0.51, 7.814, 16.515], [4.914, 0.983, 13.934], [0.031, 1.565, 19.834], [0.602, 6.37, 13.065], [0.116, 1.826, 17.082], [1.962, 9.983, 17.883], [9.093, 9.471, 13.935], [5.81, 0.785, 15.988], [1.036, 3.11, 14.82]]}, "structure_after_r2SCAN": {"cell_angstrom": [10.5, 10.5, 29.0], "elements": "O O Si O O O O Si O O O Si O O O Si O Si Si O O O O O O O Si O Si Si O O O Si O O Si O Si O Si O O O O Si O O Si O Si O O O O Si O O Si O O Si Si O O Si Si O Si Si O O O Hf O Hf O Hf Hf Hf Hf Hf O O O O O Hf O O O O O O O Hf O Hf O Hf O Hf O O Hf O Hf O Hf O O O Hf O O O O Hf O O O O O Hf O Hf Hf O O O Hf O Hf O O O O Hf O Hf O O O O Dy O O O O O Dy O Dy O O O Nb Dy O O Dy O O Nb Dy O", "tags": "0111011001111001111101001101100101010000011001100000110001111011000011011112221212222212111212112221222111221211112221221212112112111111222221211111111111111111111111", "positions_angstrom": [[8.967, 6.445, 8.202], [7.111, 0.112, 9.537], [2.01, 3.305, 11.852], [4.76, 6.869, 9.743], [9.405, 0.626, 8.088], [5.201, 8.087, 14.336], [9.121, 4.41, 10.178], [9.169, 3.607, 6.334], [5.308, 5.463, 5.375], [5.462, 3.504, 13.126], [5.777, 8.462, 11.481], [7.366, 8.266, 11.623], [1.854, 0.41, 13.952], [7.286, 8.563, 7.966], [1.901, 3.538, 7.615], [0.897, 0.65, 12.702], [9.216, 1.486, 10.291], [2.073, 4.366, 8.972], [8.757, 0.143, 9.468], [2.732, 9.383, 9.6], [4.008, 9.13, 7.455], [3.672, 4.661, 9.128], [6.119, 5.39, 7.807], [0.86, 5.498, 8.876], [3.314, 8.172, 11.82], [6.39, 5.694, 14.326], [3.455, 10.267, 8.451], [7.402, 7.769, 15.817], [2.005, 8.768, 10.906], [6.698, 5.622, 6.256], [3.082, 10.198, 5.293], [5.539, 1.335, 11.395], [2.336, 0.606, 7.627], [4.821, 2.075, 12.644], [7.866, 4.524, 5.908], [3.344, 2.473, 12.087], [9.377, 0.523, 6.462], [7.292, 7.122, 5.9], [1.704, 3.716, 6.013], [3.676, 7.601, 5.16], [1.979, 0.696, 6.032], [1.386, 10.123, 11.579], [10.068, 8.105, 13.878], [3.804, 6.419, 7.339], [4.608, 0.813, 8.973], [5.115, 5.055, 13.537], [8.54, 2.572, 14.766], [8.884, 2.026, 6.009], [8.414, 7.812, 8.877], [9.402, 3.874, 7.919], [4.685, 5.792, 8.53], [0.396, 0.261, 5.884], [1.724, 3.531, 10.291], [1.808, 4.605, 12.776], [2.661, 4.949, 5.45], [9.754, 5.168, 8.824], [0.123, 4.007, 5.651], [0.801, 2.246, 12.241], [6.569, 7.309, 14.512], [4.852, 5.971, 12.185], [7.823, 7.327, 10.364], [7.172, 8.71, 6.332], [8.376, 2.905, 10.464], [6.909, 2.656, 9.681], [8.358, 9.813, 5.963], [4.127, 9.036, 5.838], [3.829, 6.07, 5.757], [2.122, 2.226, 5.456], [4.652, 7.311, 11.306], [5.991, 1.248, 9.85], [5.762, 9.239, 5.666], [9.331, 9.078, 9.381], [1.856, 4.811, 17.392], [6.749, 3.45, 18.262], [5.197, 4.787, 17.818], [3.426, 9.781, 21.984], [-0.076, 5.9, 23.464], [1.673, 1.945, 23.088], [7.026, 8.506, 17.703], [6.921, 4.537, 21.994], [5.13, 6.292, 19.265], [1.674, 7.197, 23.092], [8.664, 5.948, 21.513], [6.926, 8.345, 23.519], [8.662, 0.697, 21.501], [-0.076, 8.343, 23.515], [3.428, 7.34, 19.561], [-0.077, 4.534, 21.99], [6.978, 9.859, 19.894], [9.831, 0.604, 13.101], [6.834, 4.79, 19.885], [5.176, 8.667, 21.704], [7.035, 2.18, 16.73], [1.673, 5.946, 21.509], [9.025, 7.369, 17.929], [2.045, 4.547, 15.096], [6.921, 3.092, 23.517], [6.923, 9.783, 21.984], [8.67, 3.421, 21.701], [8.571, 6.002, 19.276], [8.673, 8.667, 21.7], [-0.078, 9.782, 21.986], [6.918, 0.65, 23.459], [5.041, 7.692, 17.655], [8.574, 0.966, 16.102], [8.518, 4.43, 17.974], [8.669, 1.947, 23.087], [5.172, 3.421, 21.703], [1.468, 0.602, 19.395], [5.175, 5.949, 21.511], [7.125, 1.911, 19.484], [2.033, 2.268, 18.402], [1.85, 6.135, 19.333], [4.867, 2.2, 18.281], [3.425, 0.647, 23.457], [1.675, 3.418, 21.698], [-0.076, 3.09, 23.51], [8.745, 0.582, 19.452], [5.171, 0.698, 21.499], [3.424, 8.342, 23.515], [-0.011, 5.172, 19.732], [1.674, 8.668, 21.7], [6.903, 7.245, 19.324], [5.175, 7.196, 23.097], [1.466, 7.488, 17.971], [3.461, 3.604, 17.917], [5.171, 1.943, 23.087], [8.276, 9.581, 11.808], [3.354, 4.724, 19.74], [-0.085, 0.65, 23.457], [5.395, 0.554, 19.349], [-0.127, 9.891, 19.913], [3.125, 8.702, 17.47], [8.345, 10.174, 17.678], [3.838, 5.12, 14.497], [3.454, 10.297, 19.697], [6.92, 5.9, 23.475], [8.672, 7.198, 23.096], [3.42, 3.09, 23.517], [3.424, 4.534, 21.991], [1.671, 0.695, 21.504], [0.877, 6.09, 15.0], [3.423, 5.9, 23.466], [9.945, 10.011, 15.437], [0.04, 3.492, 18.116], [2.396, 8.241, 15.681], [8.267, 2.904, 12.068], [7.465, 10.376, 14.693], [0.973, 7.573, 10.998], [3.302, 2.818, 16.03], [1.603, 1.137, 16.025], [3.58, 10.373, 16.156], [3.546, 9.37, 14.168], [7.569, 7.726, 13.196], [9.454, 4.922, 13.313], [5.732, 10.199, 17.588], [9.587, 3.134, 13.461], [0.17, 7.901, 16.194], [4.713, 0.993, 13.832], [-0.259, 1.942, 19.58], [0.396, 6.416, 12.822], [-0.35, 1.765, 16.933], [1.54, 10.095, 17.696], [8.865, 9.543, 13.76], [5.142, 1.318, 15.977], [0.756, 3.056, 14.805]]}, "notes_on_the_results": {"known_limit": "Where our DFT code holds a lanthanide's 4f shell in the core, it uses pslibrary's PAW files with an added f projector. That projector was set by agreement with VASP, so a repeat in VASP isn't wholly independent. "}, "run_times": ["melt and quench of 2 cells with the learned potential PET-MAD, 64 runs (166 atoms): 2,020 to 5,031 s each on 4 vCPUs (AMD EPYC, Intel Xeon).", "r²SCAN relaxation in our DFT code, 128 runs (166 atoms): 117 to 952 s each on 16 vCPUs (AMD EPYC, Intel Xeon).", "HSE06 single point in our DFT code, 4 runs (166 atoms): 514 to 1,185 s each on 16 vCPUs (AMD EPYC, Intel Xeon)."]}